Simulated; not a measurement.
{"formula": "Ba3P2Se8", "space_group": "P2_1/c", "property": "point defect", "of": {"defect": "La on Ba's site", "site": ["Ba", "4e", 0.2545, 0.0682, 0.4719]}, "method": {"name": "HSE06 supercell at one k-point, with the atoms held where r²SCAN+rVV10 left them after a search in PBEsol, and corrected for its size", "program": "VASP 6.6.1, with our DFT code for the band gap and the permittivities, and pydefect 0.10.1 for the correction"}, "notes": ["Charges from +1 to −1 were calculated, in a supercell of 104 atoms whose images lie 13.8 Å apart. There, at one mean-value k-point, away from Γ, VASP relaxed 13 defect structures with PBEsol, and then, with r²SCAN+rVV10, the best at each charge that the defect held. A relaxation stops, often at its first step in the second functional, once it is predicted to gain under 4 meV more in the first or 8 meV in the second, and that gain is counted. One that runs out of steps may have up to 50 meV left. The size correction (after Kumagai and Oba) uses a static permittivity of 11.2 to 13.6 by axis. Of three sites it is on the one that is lowest at a charge of +1, by 0.11 and 0.11 eV in PBEsol. Its other charges were started only there, and on another site its levels may differ.", "Only the nearest neighbours are listed, so longer bonds may be left out.", "The remaining notes are on the crystal's structure and ground state.", "The gap in r²SCAN+rVV10 is typically 20 to 30% too narrow, by our tests."], "caution": "Some of these results are doubtful; see the notes after them.", "structure": {"cell": {"a": 18.019, "b": 6.888, "c": 12.241, "beta": 89.69}, "sites": [["Ba", "4e", 0.0783, 0.0083, 0.1478], ["Ba", "4e", 0.2545, 0.0682, 0.4719], ["Ba", "4e", 0.4231, 0.516, 0.3271], ["P", "4e", 0.1389, 0.5459, 0.3326], ["P", "4e", 0.3619, 0.0206, 0.1673], ["Se", "4e", 0.0695, 0.716, 0.8975], ["Se", "4e", 0.0908, 0.2309, 0.8927], ["Se", "4e", 0.1248, 0.5472, 0.1537], ["Se", "4e", 0.2486, 0.5856, 0.409], ["Se", "4e", 0.2513, 0.1429, 0.2005], ["Se", "4e", 0.3781, 0.7345, 0.0913], ["Se", "4e", 0.4199, 0.0098, 0.326], ["Se", "4e", 0.421, 0.2345, 0.0646]], "relaxed_in": "r²SCAN+rVV10", "starting_structure": "a calculated one from the Materials Project"}, "values": {"host_band_gap_eV": 2.04, "stable_charges": [1, 0], "further_charges_may_be_stable": true, "transition_levels": [{"charges": "+1/0", "above_valence_band_eV": null, "below_conduction_band_eV": null}]}, "ground_state": {"method": "r²SCAN+rVV10", "program": "our DFT code", "energy_above_hull_meV_per_atom": 7, "magnetic_order": "none"}, "notes_on_the_results": {"notes": ["VASP then ran HSE06 on three of the defect's structures and on the perfect cell, with the atoms held. Those are the states that were stable in r²SCAN or might become so, with any other spin that lay lowest in PBEsol but that neither of the two could hold, and the hybrid hasn't tested any other charge. The valence-band top is the perfect cell's highest level, moved by r²SCAN's step from its k-point to the true top, and the gap of 2.0 eV is HSE06's by our DFT code.", "As the Fermi level rises through the gap, the defect's charge goes from +1 to 0. (+1/0) isn't settled: at a charge of 0, the search for a trapped electron found only one that has at most a quarter of its orbital on any one atom, and whose depth this method can't give. It isn't known whether the defect can turn negative.", "Counting from the valence-band top, the study from r²SCAN+rVV10's energies, in the same gap, has (+1/0) not settled.", "At a charge of +1, it has 9 Se at 3.15 to 3.52 Å, where Ba had 10 Se at 3.32 to 3.97 Å (of which 1 Se is now 4.24 Å away).", "Where La has a partly filled d or f shell, its levels are less sure, since its structures and spins come from semilocal functionals, and a hybrid too can misplace such a shell. At a charge of −1 the extra electrons spread widely from each of the search's usual starting structures that settled in PBEsol, whose conduction band lies too low. So four distorted starting structures were relaxed again at a k-point where that band lies 0.22 eV higher. None gave a settled structure with those electrons localised in the gap. A DX centre isn't ruled out.", "These further numbers aren't settled. By HSE06's own states, at +1, 0 and −1, (+1/0) lies 0.05 eV inside the conduction band. The energy of an electron in a wide orbital depends on the cell. At its one k-point, the perfect crystal's lowest empty level lies 0.26 eV above the conduction-band bottom, and the electron gains up to 0.04 eV by exchange with itself.", "The remaining notes are on the crystal's structure and ground state.", "Learned potentials relaxed some other structures of this formula and put them higher, and DFT didn't calculate them, so one may still be lower."], "on_the_method": {"known_error": "Twenty donors' levels were 0.13 eV from measured ones on average, but the eight deeper than 0.1 eV were 0.3 off and the worst 1.2."}}, "run_times": {"this_property": ["Our DFT code, r²SCAN single point, 2 runs (52 atoms): 12 s (8 k-points) and 31 s (30 k-points) on 16 vCPUs (AMD EPYC).", "Our DFT code, r²SCAN single point with band energies, 3 runs (52 atoms): from 19 s (8 k-points, bands at 5 k-points) to 51 s (8 k-points, bands at 32 k-points) on 16 vCPUs (AMD EPYC), summing to 1.7 min.", "Our DFT code, HSE06 single point (52 atoms, 4 k-points): 7.3 min on 32 vCPUs (AMD EPYC).", "Our DFT code, r²SCAN DFPT Γ-point phonons, permittivity and Born charges with their ground state (52 atoms, 12 k-points, further k-points of its own for the field's response): 15 min on 16 vCPUs (AMD EPYC).", "pydefect, finite-size charge corrections, 21 runs: 2 to 5 s each on 4 vCPUs, summing to 62 s.", "Its runs, timed or not, include those on the perfect crystal, and the semilocal search for the defect's structures."]}}